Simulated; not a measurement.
{"formula": "Cs2B6H6", "space_group": "Fm-3m", "property": "band gap under pressure", "method": {"name": "r²SCAN, from cells of slightly less and more volume with the shape and atoms relaxed, at 0 K", "program": "dft", "known_error": "In our tests of r²SCAN on nine mostly stiff crystals without moments, the gap's dE/d ln V was on average 1.0 eV from the measured one and its dE/dP 7 meV per GPa, though a soft crystal's error per GPa can be many times that."}, "notes": ["The remaining notes are on the crystal's structure and ground state.", "The gap in r²SCAN is typically 20 to 30% too narrow, by our tests."], "caution": "Some of these results are doubtful; see the notes after them.", "structure": {"cell": {"a": 9.575}, "sites": [["Cs", "8c", 0.25, 0.25, 0.25], ["B", "24e", 0.1273, 0, 0], ["H", "24e", 0.2531, 0, 0]], "relaxed_in": "r²SCAN", "starting_structure": "a measured one from the Crystallography Open Database"}, "values": {"gap_slope_with_pressure_meV_per_GPa": -94.9, "gap_slope_with_log_volume_eV": 1.31, "least_direct_gap_slope_with_log_volume_eV": 0.56, "hydrostatic_bulk_modulus_GPa": 13.8}, "ground_state": {"method": "r²SCAN", "program": "dft", "energy_above_hull_meV_per_atom": 28, "band_gap_eV": 4.57, "magnetic_order": "none"}, "notes_on_the_results": {"notes": ["With 2% less and more volume (steps of 0.02 in ln V), and the shape and atoms relaxed, the pressure changes by +0.29 and −0.26 GPa, which is a bulk modulus of 13.8 GPa.", "The r²SCAN gap changes by −27 meV when squeezed and by +25 meV when stretched, so dE/d ln V is 1.31 eV and dE/dP is −94.9 meV per GPa.", "The least direct gap changes by −12 meV when squeezed and by +11 meV when stretched, so its dE/d ln V is 0.56 eV and its dE/dP is −40.4 meV per GPa.", "A slope of under 1 eV in the volume is within the method's error, so even its sign is unsure."]}, "run_times": {"this_property": ["r²SCAN relaxation in a fixed cell, 3 runs (14 atoms, 6×6×6 k-mesh): from 5 s (2 steps) to 9 s (4 steps) on 16 vCPUs (AMD EPYC), summing to 21 s.", "r²SCAN single point with band energies, 3 runs (14 atoms, 4×4×4 k-mesh, bands at 22 k-points): 8 s each on 4 vCPUs (AMD EPYC), summing to 24 s.", "Together these used 7.2 vCPU-minutes."]}}